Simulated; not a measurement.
{"formula": "Sr2IrPt3Ga4", "space_group": "P-4m2", "property": "orbital make-up of the electronic states", "method": {"name": "r²SCAN, with Löwdin's projections of the states", "program": "our DFT code", "known_error": "In our tests on 61 crystals, our DFT code and VASP agreed within 0.05 eV on a centre and 1 point on a share nine times in ten, but another choice of orbitals often changes a share by 10 to 60% of itself, and typically moves a centre by 0.1 eV, or by 0.3 for an early metal's d and 0.7 for a metal's p."}, "notes": ["Our DFT code projects the states on free atoms' orbitals, made orthogonal by Löwdin's method, and our own script averages over energy, so counts and shares are approximate.", "A shell's centre is the mean energy of the middle 80% of its filled states, over all its element's atoms, and its marks are the means around their 10% and 90% points. Its count includes its share of the bonds, so a formally empty shell has one too.", "Energies are from the Fermi level, and states are counted down to −12 eV, or −17 for Ga 4s and Ga 4p. A shell may have gaps between its marks, so its centre is a mean and needn't be a level. Weight in a distant band can pull a mark far out, and the centre too.", "Densities of states are of both spins, and are converged to about 5%, except beside narrow peaks and in dips. Those at the Fermi level are averaged over about 0.1 eV, so beside a steep edge they take in its tail.", "The rest of the states lies in shells that aren't named, such as most elements' outer s, or in no orbital, as between the atoms. Most metals' empty p shells aren't projected on, so their neighbours' counts and shares take in part of that weight.", "The empty d shell of Sr is projected on for the shares, and not for the counts.", "The d shell of Sr is wide enough to take in part of the neighbours' states, so its weight at the Fermi level can be too high.", "These states are calculated without spin–orbit coupling, which would split Ir 5d and Pt 5d."], "structure": {"cell": {"a": 4.319, "c": 10.417}, "sites": [["Sr", "2g", 0, 0.5, 0.2449], ["Ir", "1a", 0, 0, 0], ["Pt", "1b", 0.5, 0.5, 0], ["Pt", "2g", 0, 0.5, 0.6304], ["Ga", "1c", 0.5, 0.5, 0.5], ["Ga", "1d", 0, 0, 0.5], ["Ga", "2g", 0, 0.5, 0.8756]], "relaxed_in": "r²SCAN", "starting_structure": "a calculated one from the Alexandria database"}, "values": {"filled_shells": {"Ir 5d": {"electrons_per_atom": 8.2, "centre_eV": -2.55, "lower_mark_eV": -4.8, "upper_mark_eV": -1.3}, "Pt 5d": {"electrons_per_atom": 9.1, "centre_eV": -3.62, "lower_mark_eV": -5.1, "upper_mark_eV": -2.2}, "Ga 4s": {"electrons_per_atom": 1.3, "centre_eV": -6.77, "lower_mark_eV": -9.0, "upper_mark_eV": -1.5}, "Ga 4p": {"electrons_per_atom": 2.3, "centre_eV": -3.41, "lower_mark_eV": -6.6, "upper_mark_eV": -0.5}}, "states_at_the_fermi_level_per_eV_per_atom": 0.37, "mean_states_per_eV_per_atom_in_ranges_from_the_fermi_level": {"−1.5 to 0 eV": 0.36, "−0.3 to 0 eV": 0.37, "0 to 0.3 eV": 0.37, "0 to 1.5 eV": 0.43}, "shares_at_the_fermi_level_percent": {"Ga 4p": 41, "Sr 4d": 18, "Pt 5d": 17, "Ga 4s": 8, "Ir 5d": 7, "the rest": 9}, "states_at_the_fermi_level_per_eV_per_atom_of_its_element": {"Sr 4d": 0.33, "Ir 5d": 0.27, "Pt 5d": 0.2, "Ga 4s": 0.071, "Ga 4p": 0.38}}, "ground_state": {"method": "r²SCAN", "program": "our DFT code", "energy_above_hull_meV_per_atom": 0, "magnetic_order": "none"}, "notes_on_the_results": {"notes": ["Within 1.5 eV of the Fermi level the density of states, per eV and atom and averaged over about 0.1 eV, is highest (0.56) at +0.45 eV. Within 1.5 eV of the Fermi level it is lowest (0.34) at −0.95 eV."]}, "run_times": {"this_property": ["Our DFT code, r²SCAN single point with density of states, 2 runs (10 atoms, 256 k-points, 1,575-point k-mesh for the density of states): 33 to 34 s each on 16 vCPUs (AMD EPYC).", "Of these, the runs added for the analysis of the shells (methods run: r²SCAN) used 9.1 vCPU-minutes.", "Of these, the runs added for the analysis of the Fermi level (methods run: r²SCAN) used 8.8 vCPU-minutes.", "A calculation may also rest on runs that weren't added for it."]}}